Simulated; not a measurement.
{"formula": "Ca3MnNb3N8", "space_group": "R-3m", "property": "band gap", "method": {"name": "HSE06, without phonons or spin–orbit coupling", "program": "dft", "known_error": "In our tests HSE06 left no gap in two magnets that are measured to have one of about 1 eV or more."}, "notes": ["The calculation keeps the crystal's symmetry, so it could miss a gap that needs orbitals or charges to order, or atoms to pair.", "The remaining notes are on the crystal's structure and ground state.", "r²SCAN can give a metal moments that are too large, or that the real one lacks, and can choose the wrong order."], "caution": "The crystal's structure or ground state is in some doubt; see the notes after the results.", "structure": {"cell": {"a": 6.207, "c": 16.686}, "sites": [["Ca", "9d", 0.5, 0, 0.5], ["Mn", "3a", 0, 0, 0], ["Nb", "9e", 0.5, 0, 0], ["N", "6c", 0, 0, 0.2616], ["N", "18h", 0.1633, 0.8367, 0.0656]], "relaxed_in": "r²SCAN", "starting_structure": "a calculated one from the Alexandria database"}, "values": {"band_gap_eV": 0.0}, "ground_state": {"method": "r²SCAN", "program": "dft", "energy_above_hull_meV_per_atom": 62, "band_gap_eV": 0.0, "magnetic_order": "antiferromagnetic"}, "notes_on_the_results": {"notes": ["The remaining notes are on the crystal's structure and ground state.", "The ground state's Fermi level lies about 0.8 eV above a gap of about 0.3 eV, with 2 electrons between them for every 30 atoms.", "Without a U, r²SCAN may turn an insulating nitride with moments into a metal: in our tests HSE06 opened a gap of over 0.3 eV in 12 of 40 such metals."]}, "run_times": {"this_property": ["HSE06 single point with band energies, 2 runs (30 atoms, 49 k-points, bands at 7 k-points, spin-polarised): 75 to 88 s each on 32 vCPUs (AMD EPYC).", "PBEsol+U single point, 6 runs (30 atoms, 16 k-points, spin-polarised): 12 to 18 s each on 4 vCPUs (AMD EPYC), summing to 92 s.", "PBEsol+U search for the lowest filling of the orbitals (30 atoms, 16 k-points, spin-polarised, light settings): 70 s on 4 vCPUs (Intel Xeon).", "Together these used 98 vCPU-minutes."]}}